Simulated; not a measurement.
{"formula": "Zr11VO24", "space_group": "P1", "property": "surface energy and band edges", "of": {"face": "(0 0 1)", "terminations": ["O, with O at 0.37 Å, O at 0.52 Å, Zr at 0.92 Å, ZrO at 1.16 Å, ZrO at 1.29 Å, Zr at 1.56 Å, O at 1.95 Å, O at 2.07 Å, O at 2.46 Å, O at 3.18 Å and O at 3.53 Å beneath it as cut", "O, with 2 O at 0.43 Å, Zr at 0.85 Å and ZrO at 1.09 Å beneath it as cut"]}, "method": {"name": "r²SCAN+U (U = 1 eV on V) on a slab", "program": "dft"}, "notes": ["The cut breaks 13.5 Zr–O (2.04 to 2.36 Å) bonds per nm², for the two new faces together.", "The slab's two sides differ, so its energy and stress are their means, and any pair of numbers is in the order of the terminations.", "With a U, the d or f electrons at a face may have several states, and no other was sought.", "The slab is bare and stoichiometric. A learned potential (PET-OMat) chose its cut.", "The remaining notes are on the crystal's structure and ground state.", "r²SCAN+U can choose the wrong magnetic order, or give one to a crystal that really has none.", "A U can give moments to a compound with one d electron that really has none, as it does the metal SrVO₃, and VO₂, whose ions really pair."], "caution": "Some of these results are doubtful; see the notes after them.", "values": {"mean_surface_energy_J_per_m2": null, "ionisation_energy_eV": null, "electron_affinity_eV": null}, "structure": {"cell": {"a": 6.835, "b": 7.241, "c": 9.508, "alpha": 93.46, "beta": 91.55, "gamma": 115.98}, "sites": [["Zr", "1a", 0, 0, 0], ["Zr", "1a", 0.018, 0.5414, 0.9569], ["Zr", "1a", 0.1313, 0.7771, 0.6467], ["Zr", "1a", 0.1634, 0.3158, 0.598], ["Zr", "1a", 0.3201, 0.6625, 0.3342], ["Zr", "1a", 0.3582, 0.2035, 0.291], ["Zr", "1a", 0.4669, 0.429, 0.975], ["Zr", "1a", 0.6535, 0.3269, 0.6701], ["Zr", "1a", 0.6869, 0.8703, 0.6254], ["Zr", "1a", 0.7953, 0.1084, 0.3061], ["Zr", "1a", 0.8327, 0.6515, 0.2664], ["V", "1a", 0.5311, 0.975, 0.9338], ["O", "1a", 0.0234, 0.4744, 0.7224], ["O", "1a", 0.0295, 0.9896, 0.2237], ["O", "1a", 0.0412, 0.0131, 0.6278], ["O", "1a", 0.065, 0.7137, 0.429], ["O", "1a", 0.0928, 0.6071, 0.1691], ["O", "1a", 0.1229, 0.3113, 0.9755], ["O", "1a", 0.1239, 0.3274, 0.3747], ["O", "1a", 0.0898, 0.8176, 0.8684], ["O", "1a", 0.3631, 0.1315, 0.0457], ["O", "1a", 0.3614, 0.6555, 0.5593], ["O", "1a", 0.3997, 0.3849, 0.7626], ["O", "1a", 0.3912, 0.7131, 0.9545], ["O", "1a", 0.4203, 0.2634, 0.5043], ["O", "1a", 0.445, 0.9673, 0.3042], ["O", "1a", 0.4578, 0.9927, 0.7202], ["O", "1a", 0.4576, 0.4971, 0.2078], ["O", "1a", 0.6901, 0.8108, 0.3881], ["O", "1a", 0.6991, 0.3216, 0.8944], ["O", "1a", 0.7341, 0.0522, 0.09], ["O", "1a", 0.7111, 0.3469, 0.2924], ["O", "1a", 0.7621, 0.9533, 0.84], ["O", "1a", 0.7719, 0.632, 0.6382], ["O", "1a", 0.7868, 0.6613, 0.0436], ["O", "1a", 0.7894, 0.1651, 0.5418]], "relaxed_in": "r²SCAN+U (U = 1 eV on V)", "starting_structure": "a calculated one from the Materials Project", "slab": {"atoms": 108, "thickness_A": 28.4, "surface_cell": {"a": 6.84, "b": 7.24, "gamma": 116.0}}}, "ground_state": {"method": "r²SCAN+U", "program": "dft", "energy_above_hull_meV_per_atom": 21, "magnetic_order": "ferromagnetic", "kind_of_order_is_decided_in_this_method": false}, "notes_on_the_results": {"notes": ["Those differ slightly, which adds to the error of any difference between the runs, and can by itself fail a check.", "As cut, the slab has an electric field inside, from a polar cut or from charge that passes between its sides, and it wasn't relaxed. Another termination of this face needn't have one. Such a field tilts a slab's levels, and makes its energy depend on its thickness. So its figures are unreliable, and none is given as a value.", "The remaining notes are on the crystal's structure and ground state.", "The magnetic order is undecided, since the lowest states are too close to rank with confidence."], "on_the_method": {"known_error": "None applies, since it gives no value."}}, "run_times": {"this_property": ["The learned potential PET-OMat, first guess at the structure, which DFT may not use (36 atoms): 13 s on 4 vCPUs (AMD EPYC).", "The learned potential PET-OMat, screening and relaxations of candidate slabs, 12 runs: from 7 s (at most 96 atoms) to 6.0 min (at most 200 atoms, 12 faces) on 16 vCPUs, summing to 24 min.", "r²SCAN+U single point, 21 runs (spin-polarised): from 26 s (36 atoms, 3×3×3 k-mesh) to 23 min (216 atoms, 6 k-points, cell with vacuum) on 16 vCPUs (AMD EPYC), summing to 2.3 h.", "r²SCAN+U single point, 5 runs (spin-polarised, cell with vacuum): from 24 min (180 atoms, 32 k-points) to 57 min (180 atoms, 30 k-points) on 32 vCPUs, summing to 3.0 h.", "r²SCAN+U relaxation in a fixed cell, 3 runs (spin-polarised): from 84 s (36 atoms, 48 k-points, 6 steps) to 6.2 min (144 atoms, 3 k-points, cell with vacuum, 7 steps) on 16 vCPUs (AMD EPYC), summing to 11 min.", "r²SCAN+U relaxation in a fixed cell (216 atoms, 8 k-points, spin-polarised, cell with vacuum, 7 steps): 25 min on 32 vCPUs (AMD EPYC).", "r²SCAN+U single point with band energies, 2 runs (spin-polarised): 22 s (36 atoms, 18 k-points, bands at 1 k-point) and 19 min (216 atoms, 10 k-points, bands at 11 k-points, cell with vacuum) on 16 vCPUs (AMD EPYC).", "HSE06 single point with band energies (36 atoms, 18 k-points, bands at 2 k-points, spin-polarised): 3.2 min on 16 vCPUs (AMD EPYC).", "HSE06 single point (144 atoms, 3 k-points, spin-polarised, cell with vacuum): 5.4 h on 32 vCPUs (Intel Xeon).", "r²SCAN+U single point, with its SCF unconverged (180 atoms, 6 k-points, spin-polarised, cell with vacuum): 63 min on 32 vCPUs (AMD EPYC).", "r²SCAN+U single point (180 atoms, 6 k-points, spin-polarised, cell with vacuum): 9.3 h on 32 vCPUs (Intel Xeon).", "Together these used 666 vCPU-hours.", "These runs were for 7 cuts of its faces together."]}}